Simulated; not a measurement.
{"formula": "Na3PS4", "space_group": "P-42_1c", "property": "the optical frequencies, with the atoms that move in each", "method": {"name": "lattice dynamics at Γ, starting from the crystal as relaxed in PBE", "program": "our DFT code", "run_in": "PBE", "as_run": ["Our DFT code calculated the vibrations at Γ by perturbation theory in PBE, for the relaxed crystal."], "in_general": "The harmonic frequencies at the zone centre of the primitive cell are calculated in the ground state's own method and magnetic order, for a metal or an insulator. They leave out the longitudinal shift, anharmonicity and the rest of the zone, so they can't show that a crystal is stable. Against 15 or more crystals' measurements, r²SCAN's and HSE06's highest frequency was typically 2 or 3% off, more if soft. Our DFT code gives the force constants, or VASP the forces on displaced atoms, from which our own scripts take them. The scripts impose the crystal's symmetry and the acoustic sum rule, and find the modes."}, "notes": ["Our DFT code calculated the vibrations at Γ by perturbation theory in PBE, for the relaxed crystal."], "values": {"lowest_optical_vibration_at_Γ_in_cm⁻¹": 23, "highest_vibration_at_Γ_without_the_longitudinal_shift_in_cm⁻¹": 540}, "structure": {"cell": {"a": 7.017, "c": 7.163}, "sites": [["Na", "2a", 0, 0, 0], ["Na", "4d", 0, 0.5, 0.0842], ["P", "2b", 0, 0, 0.5], ["S", "8e", 0.1511, 0.1895, 0.3348]], "relaxed_in": "PBE", "starting_structure": "a measured one from the Crystallography Open Database"}, "notes_on_the_results": {"notes": ["Optical vibrations at Γ in cm⁻¹, each with the element that has the largest share of its kinetic energy: 23 (×2, 66% Na), 67 (91% Na), 68 (×2, 73% Na), 80 (83% Na), 88 (×2, 57% S), 89 (57% S), 109 (×2, 68% S), 113 (×2, 61% S), 120 (64% S), 130 (92% S), 141 (×2, 85% Na), 146 (90% Na), 147 (×2, 86% Na), 157 (62% Na), 158 (84% Na), 163 (82% Na), 183 (×2, 76% Na), 185 (×2, 76% Na), 199 (99% S), 199 (98% S), 215 (100% S), 215 (98% S), 257 (83% S), 258 (88% S), 267 (×2, 82% S), 270 (×2, 87% S), 393 (100% S), 395 (100% S), 507 (63% P), 508 (×2, 63% P), 538 (65% P), 540 (×2, 65% P). In a polar crystal these are the transverse frequencies.", "Each element's frequency in cm⁻¹, if one of its atoms moved in every primitive cell, all in step, with the other atoms held, as a root mean square over sites and directions: Na 135, P 433 and S 253. The root mean square of all the frequencies at Γ, with the three acoustic ones as zero, is 250 cm⁻¹."]}, "run_times": {"this_calculation": ["Our DFT code, PBE DFPT Γ-point phonons with their ground state (16 atoms, 48 k-points): 79 s on 16 vCPUs (Intel Xeon)."]}}